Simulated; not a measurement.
{"formula": "LaSnOTe2", "space_group": "P4/nmm", "property": "band gap", "method": {"name": "HSE06, without phonons or spin–orbit coupling, but for the values that name the coupling", "program": "dft", "known_error": "In our tests HSE06 closed several narrow gaps, of up to 0.3 eV, and an optical one of 0.75 eV. A zero can also be false where the real crystal has a lower symmetry."}, "notes": ["The calculation keeps the crystal's symmetry, so it could miss a gap that needs orbitals or charges to order, or atoms to pair."], "values": {"band_gap_eV": 0.0, "band_gap_with_spin_orbit_eV": 0.0}, "structure": {"origin_choice": 2, "cell": {"a": 4.152, "c": 16.263}, "sites": [["La", "2c", 0.25, 0.25, 0.0736], ["Sn", "2c", 0.25, 0.25, 0.6464], ["O", "2a", 0.75, 0.25, 0], ["Te", "2c", 0.25, 0.25, 0.4028], ["Te", "2c", 0.25, 0.25, 0.8154]], "relaxed_in": "r²SCAN+rVV10", "starting_structure": "a calculated one from the Alexandria database"}, "ground_state": {"method": "r²SCAN+rVV10", "program": "dft", "energy_above_hull_meV_per_atom": 41, "band_gap_eV": 0.0, "band_gap_with_spin_orbit_eV": 0.0, "magnetic_order": "none"}, "notes_on_the_results": {"notes": ["When HSE06 is made self-consistent with spin–orbit coupling, there is still no gap.", "The remaining notes are on the crystal's structure and ground state.", "Spin–orbit coupling takes the ground state's density of states at the Fermi level from 0.19 to 0.23 per eV per atom."]}, "run_times": {"this_property": ["HSE06 single point with band energies (10 atoms, 50 k-points, bands at 8 k-points): 35 s on 16 vCPUs (AMD EPYC).", "r²SCAN+SOC single point with band energies (10 atoms, 98 k-points, with a search for the band edges over many further k-points): 21 s on 16 vCPUs (AMD EPYC).", "HSE06+SOC single point with band energies (10 atoms, 50 k-points, bands at 3 k-points): 2.1 min on 32 vCPUs (AMD EPYC).", "r²SCAN single point, 2 runs (10 atoms): 8 s (32 k-points) and 18 s (324 k-points) on 4 vCPUs (AMD EPYC).", "r²SCAN single point with band energies (10 atoms, 196 k-points, bands at 102 k-points): 12 s on 16 vCPUs (AMD EPYC).", "Together these used 86 vCPU-minutes."]}}